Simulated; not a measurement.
{"formula": "TlBi2O4Cl", "space_group": "P4/mmm", "property": "relaxed structure and formation energy", "method": {"name": "r²SCAN", "program": "dft", "known_error": "On oxides and halides in our tests, it missed measured formation enthalpies by 0.07 eV per atom and volumes by 1% on average. Its competing phases and elements may have used any of our builds. Put on one zero, their energies agreed within 0.13 meV per atom in nine of ten, but about one magnetic run in fifty ended in another state."}, "notes": ["A learned potential took the relaxation's first steps, and DFT finished it. No distortion of lower symmetry was looked for, except any that an order of spins or orbitals brings, so the crystal may be unstable against one.", "The values with spin–orbit coupling rest on a further run, with no atom moved. All the others leave it out. In our tests on four compounds of Pb, formation energies lay 0.12 eV per atom below measured enthalpies on average without the coupling, and 0.03 below with it.", "The hull is built from a list of measured and predicted phases of these elements, in the same method. Most of those were relaxed by a learned potential and then loosely by DFT, which in a few left the potential's cell as it was.", "Without spin–orbit coupling, which lowers free atoms of Tl, Pb, Bi and Po, the cohesive energy is too high.", "The formation energy is relative to hcp Tl, rhombohedral Bi, Cl₂ molecules and O₂ molecules.", "Our list of phases has no other structure of this formula, so none was compared.", "The gap in r²SCAN is typically 20 to 30% too narrow, by our tests.", "With spin–orbit coupling a gap in r²SCAN is usually too narrow, so it needn't be nearer the real one than the gap without."], "values": {"formation_energy_eV_per_atom": -1.198, "energy_above_hull_meV_per_atom": 0, "cohesive_energy_eV_per_atom": 3.61, "band_gap_eV": 1.77, "gap_is_direct": false, "least_direct_gap_eV": 2.33, "density_g_per_cm3": 8.91, "volume_Å3_per_atom": 16.81, "magnetic_order": "none", "formation_energy_with_spin_orbit_eV_per_atom": -1.075, "band_gap_with_spin_orbit_eV": 1.64, "least_direct_gap_with_spin_orbit_eV": 2.18, "dimensions_of_bonding": 3, "is_polar": false, "nearest_neighbours_Å": {"Bi–O": 2.22, "Tl–O": 2.38, "Bi–Cl": 3.39}, "neighbours": {"Tl": "8 O at 2.38 Å [TlO₈ cube]", "Bi": "4 O at 2.22 Å and 4 Cl at 3.39 Å", "Cl": "8 Bi at 3.39 Å", "O": "2 Bi at 2.22 Å and 2 Tl at 2.38 Å"}, "shortest_distances_of_other_pairs_Å": {"Tl–Bi": 3.7, "Tl–Tl": 3.86, "Bi–Bi": 3.86}, "lowest_mixture_of_other_formulas": [{"formula": "Bi4O5Cl2", "space_group": "P2_1", "share_of_atoms": 0.688, "formation_energy_eV_per_atom": -1.378, "structure_is_by_analogy": true}, {"formula": "Tl2O3", "space_group": "Ia-3", "share_of_atoms": 0.312, "formation_energy_eV_per_atom": -0.783, "structure_is_from": "the Materials Project"}], "energy_above_that_mixture_meV_per_atom": -6}, "structure": {"cell": {"a": 3.861, "c": 9.026}, "sites": [["Tl", "1a", 0, 0, 0], ["Bi", "2h", 0.5, 0.5, 0.2772], ["Cl", "1b", 0, 0, 0.5], ["O", "4i", 0, 0.5, 0.1548]], "relaxed_in": "r²SCAN", "before_relaxation": {"source": "a calculated one, made by putting other elements into a structure from the Materials Project or the Crystallography Open Database and relaxing it with the learned potential PET-OMat", "space_group": "P4/mmm", "cell": {"a": 3.92, "c": 9.052}, "sites": [["Tl", "1a", 0, 0, 0], ["Bi", "2h", 0.5, 0.5, 0.2793], ["Cl", "1b", 0, 0, 0.5], ["O", "4i", 0, 0.5, 0.1567]]}}, "notes_on_the_results": {"notes": ["Through its 8 O, Tl shares edges with 4 Tl and 8 Bi. Through its 4 Cl and 4 O, Bi shares faces with 5 Bi, edges with 4 Tl and 4 Bi, and corners with 8 Bi.", "The relaxed crystal is itself among the listed phases, one from our own calculations.", "No moments survive from a start with parallel spins.", "The band gap is indirect, from A to Γ. The least direct gap lies at a point near k = (0.04, 0, 0). Here k is in the reciprocal axes of the conventional cell."]}, "run_times": {"relaxation_and_ground_state": ["The learned potential PET-MAD, first guess at the structure, which DFT may not use (8 atoms): 11 s on 4 vCPUs (AMD EPYC).", "r²SCAN single point, 2 runs (8 atoms): 6 s (75 k-points) and 12 s (72 k-points, spin-polarised) on 4 vCPUs (Intel Xeon).", "r²SCAN relaxation, 2 runs (8 atoms): 10 s (294 k-points, 2 steps) and 17 s (72 k-points, 6 steps) on 4 vCPUs (Intel Xeon).", "r²SCAN single point with band energies, 3 runs (8 atoms, 72 k-points): from 9 s (bands at 13 k-points) to 14 s (bands at 63 k-points) on 4 vCPUs (Intel Xeon), summing to 33 s.", "r²SCAN+SOC single point with band energies (8 atoms, 75 k-points, bands at 12 k-points): 16 s on 4 vCPUs (Intel Xeon).", "r²SCAN+SOC single point with band energies (8 atoms, 75 k-points, with a search for the band edges over many further k-points): 7 s on 16 vCPUs (Intel Xeon).", "Together these used 8.9 vCPU-minutes."]}}